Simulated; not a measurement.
{"material": "Ge/Al₀.₅Ga₀.₅P₀.₅Sb₀.₅ on Ge(110)", "family": "junctions between semiconductors of different families", "design": {"substrate": "Ge", "face": "110", "first": "Ge", "second": "Al0.5Ga0.5P0.5Sb0.5"}, "method": "VASP, version 6.6.1. Each layer is strained to the substrate's lattice and relaxed in r²SCAN+rVV10, an alloy as one quasirandom cell of 32 atoms. Its band edges are HSE06's, plus the shift that spin–orbit coupling gives the valence edge at Γ in r²SCAN. An alloy's conduction edge is the centre of its lowest valley, by our own unfolding of the cell's states. A cubic alloy's valence edge comes from the centre of its cell's three top levels, which our own code splits again by the standard three-band formula, with the parent crystals' calculated splitting under that strain and the cell's own strength of spin–orbit coupling. A superlattice of the two, of 24 to 128 atoms and relaxed in r²SCAN, lines them up by the electrostatic potential at its inner atoms. Our own optimiser moves the atoms, and a step whose electrons don't converge is discarded and repeated with another algorithm.", "check_against_measurements": {"summary": "Against 14 measured junctions between families, the barrier for holes missed by 0.38 eV on average and by up to 0.75. Ten have germanium or its tin alloy as one side, six of them from one laboratory, and all ten steps came out too large in size. Only two join a III–V to a II–VI, and both came out about 0.2 eV too small. The other two, with silicon and copper chloride, came out 0.6 eV too small, and silicon-rich layers were left out of these rules after that was seen. Ten were measured on (001), where the offset depends on the interface's make-up, and all were calculated on (110). Barriers for electrons missed by 0.34 on average, their changes were no better than predicting none, and the gaps weren't scored.", "properties": {"barrier for holes": {"bar": "missed, with values 0.38 eV off on average against a bar of 0.34, though its error in a change is 0.17 where predicting no change has 0.49", "least_change_taken_as_resolved": "0.65 eV"}}, "failed": {"barrier for electrons": "an error in a change of 0.34 eV, against a bar of 0.17 and 0.33 for predicting no change"}}, "no_result": "The superlattice's relaxation did not settle.", "run_times": ["r²SCAN+rVV10 relaxation of a strained layer in VASP, 2 runs (4 to 32 atoms): 65 to 2,331 s each on 16 vCPUs (Intel Xeon).", "r²SCAN and HSE06 levels of a strained layer in VASP, 2 runs (4 to 32 atoms): 246 to 982 s each on 16 vCPUs (AMD EPYC, Intel Xeon).", "r²SCAN levels of a strained layer, without and with spin–orbit coupling, in VASP, 2 runs (4 to 32 atoms): 62 to 407 s each on 16 vCPUs (AMD EPYC, Intel Xeon).", "r²SCAN relaxation of the superlattice in VASP, 2 runs (128 atoms): 4,415 to 6,342 s each on 60 vCPUs (AMD EPYC)."]}